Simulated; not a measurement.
{"formula": "RbCaBi", "space_group": "P4/nmm", "property": "refractive index and optical absorption", "method": {"name": "r²SCAN with spin–orbit coupling, by independent particles, with the shift that would give HSE06's gap without the coupling, and without excitons, local fields or phonons", "program": "dft", "known_error": "In our tests it missed 15 measured gaps of compounds of Tl, Pb or Bi by 0.4 eV on average, mostly too low, and eight refractive indices were 4% too high."}, "notes": ["Each transition is smeared by 0.1 eV, which limits how well an onset is placed.", "The remaining notes are on the crystal's structure and ground state.", "Without spin–orbit coupling, the gap in r²SCAN+rVV10 of a compound of Pb, Bi or Po can be far wider than the real one, as it is in PbTe and Bi₂Te₃.", "With spin–orbit coupling a gap in r²SCAN+rVV10 is usually too narrow, so it needn't be nearer the real one than the gap without."], "caution": "Some of these results are doubtful; see the notes after them.", "structure": {"origin_choice": 2, "cell": {"a": 5.421, "c": 8.583}, "sites": [["Rb", "2c", 0.25, 0.25, 0.3636], ["Ca", "2a", 0.75, 0.25, 0], ["Bi", "2c", 0.25, 0.25, 0.7991]], "relaxed_in": "r²SCAN+rVV10", "starting_structure": "a calculated one, made by putting other elements into a structure from the Materials Project or the Crystallography Open Database and relaxing it with the learned potential PET-OMat"}, "values": {"refractive_index_at_long_wavelengths": 2.66, "electronic_permittivity": 7.05, "refractive_index_at_589_nm": 3.34, "refractive_index_at_589_nm_by_polarisation": {"across c": 3.37, "along c": 3.29}, "birefringence_at_long_wavelengths": 0.041, "birefringence_at_589_nm": 0.085, "abbe_number": null, "onset_of_direct_absorption_at_1_per_μm_eV": 1.34, "onset_above_band_gap_eV": 0.15, "onset_of_direct_absorption_at_10_per_μm_eV": 2.02, "direct_absorption_at_589_nm_per_μm": 12, "efficiency_of_an_ideal_solar_cell_0.5_μm_thick_by_direct_absorption_percent": 28.4}, "ground_state": {"method": "r²SCAN+rVV10", "program": "dft", "energy_above_hull_meV_per_atom": 0, "magnetic_order": "none"}, "notes_on_the_results": {"notes": ["Every transition is moved up by 0.02 eV, which without the coupling would make the least direct gap 1.63 eV, as in HSE06. The coupling narrows r²SCAN's least direct gap by 0.40 eV, to 1.22 eV, which the shift makes 1.24 eV. It narrows r²SCAN's band gap by 0.30 eV, and the same change turns the 1.49 eV in HSE06 into 1.19 eV.", "Some polarisation reaches 1 per μm at 1.30 eV, and at 1.48 eV all of them do, a spread of 0.18 eV. By axis, it is first reached at 1.30 eV across c and 1.48 eV along c.", "Up to 8 eV, the mean ε₂, smoothed by 0.1 eV, has peaks of 10 at 2.8 eV and 11 at 3.4 eV.", "Light of 589 nm lies above the direct gap, so the index there is the real part of a complex one, which we haven't tested and which can change fast with the wavelength. The mean index rises by 0.2785 from 656 to 486 nm, for an Abbe number of 8.4, which doesn't count, since the crystal absorbs at or near those wavelengths.", "Sunlight (AM1.5G) offers 40.4 mA/cm² above the band gap of 1.19 eV, of which a film 500 nm thick on a mirror, with no reflection at its front, absorbs 34.5. With only the radiative loss of a perfect absorber with that gap, a film's efficiency would be 28.4%.", "Without the coupling, by the same functional and shift, absorption would reach 1 per μm at 1.68 eV, which is 0.19 eV above its band gap of 1.49 eV; the spread between polarisations would be 0.20 eV; at 589 nm the absorption would be 4.8 per μm and the index 3.31; a film's efficiency would be 25.0%."]}, "run_times": {"this_property": ["r²SCAN single point, 2 runs (6 atoms): 8 s (150 k-points) and 10 s (36 k-points) on 4 vCPUs (Intel Xeon).", "r²SCAN single point with band energies, 3 runs (6 atoms, 36 k-points): from 5 s (bands at 10 k-points) to 10 s (bands at 44 k-points) on 4 vCPUs, summing to 21 s.", "HSE06 single point with band energies (6 atoms, 64 k-points, bands at 1 k-point): 16 s on 16 vCPUs (AMD EPYC).", "r²SCAN+SOC single point with band energies (6 atoms, 36 k-points, with a search for the band edges over many further k-points): 6 s on 16 vCPUs (AMD EPYC).", "r²SCAN+SOC single point with independent-particle optics (6 atoms, 75 k-points, 9,375-point k-mesh for the optics, 174 bands): 7.0 min on 16 vCPUs (AMD EPYC).", "r²SCAN single point with independent-particle optics (6 atoms, 75 k-points, 9,375-point k-mesh for the optics, 87 bands): 46 s on 16 vCPUs (AMD EPYC).", "r²SCAN single point with independent-particle optics (6 atoms, 64 k-points, 87 bands, k·p interpolation between the k-points): 34 s on 4 vCPUs (Intel Xeon).", "Together these used 2.2 vCPU-hours."]}}